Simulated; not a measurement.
{"formula": "Cr3C2", "space_group": "Pnma", "property": "relaxed structure and ground state", "method": {"name": "r²SCANh", "program": "dft", "in_general": "The crystal is relaxed with density functional theory in a plane-wave PAW code, using r²SCANh, a hybrid of r²SCAN with a tenth of exact exchange, with spin. DFT starts from a learned potential's guess (PET-MAD or PET-OMat) where that lies near the starting structure, and from the starting structure too where the guess goes far. A few collinear magnetic orders are tried wherever a moment survives, and the relaxation keeps the starting symmetry unless such an order lowers it. All this is at 0 K, for perfectly ordered crystals, without zero-point energy, spin–orbit coupling, a Hubbard U or long-range dispersion forces. Here r²SCAN relaxes each crystal first and searches its magnetic orders. r²SCANh then relaxes it again on a coarser k-mesh, and its energy is corrected to the usual mesh by the change that r²SCAN shows between the two. That leaves an error of about 2 meV per atom in an insulator, and up to 20 in a metal. Where both functionals give a crystal no moments and a gap of over 0.15 eV, and r²SCAN shows that the coarser mesh displaces its structure, that is corrected in the same way.", "caveats": ["In a magnetic alloy or element, r²SCANh has several states of the d orbitals, and one of lower symmetry may lie below this one. In our tests in HSE06 one did in four of eight such metals, by 0.04 to 0.21 eV per atom."]}, "notes": ["In a magnetic alloy or element, r²SCANh has several states of the d orbitals, and one of lower symmetry may lie below this one. In our tests in HSE06 one did in four of eight such metals, by 0.04 to 0.21 eV per atom.", "r²SCANh began from r²SCAN's result, and ran on a coarser k-mesh. Its energy is corrected to the usual mesh by the change that r²SCAN shows between the two, which in a metal leaves it uncertain by 5 to 20 meV per atom."], "structure": {"cell": {"a": 5.636, "b": 2.787, "c": 11.662}, "sites": [["Cr", "4c", 0.0375, 0.25, 0.0971], ["Cr", "4c", 0.1665, 0.25, 0.7278], ["Cr", "4c", 0.3642, 0.25, 0.9287], ["C", "4c", 0.1073, 0.25, 0.2941], ["C", "4c", 0.2236, 0.25, 0.5466]], "relaxed_in": "r²SCANh", "starting_structure": "a measured one from the Crystallography Open Database", "before_relaxation": {"space_group": "Pnma", "cell": {"a": 5.533, "b": 2.829, "c": 11.472}, "sites": [["Cr", "4c", 0.0163, 0.25, 0.0983], ["Cr", "4c", 0.1808, 0.25, 0.7265], ["Cr", "4c", 0.3691, 0.25, 0.9313], ["C", "4c", 0.0993, 0.25, 0.2939], ["C", "4c", 0.2404, 0.25, 0.5469]]}}, "values": {"volume_Å3_per_atom": 9.16, "density_g_per_cm3": 6.53, "formation_energy_eV_per_atom": 0.169, "band_gap_eV": 0.0, "magnetic_order": "antiferromagnetic", "net_spin_moment_μB_per_formula_unit": 0.0, "largest_atomic_spin_moment_μB": 2.22}, "measured": ["Measured at an unlisted temperature: a = 5.533 Å, b = 2.829 Å and c = 11.472 Å (Acta Chemica Scandinavica, 1969; COD 9009906). The relaxed volume is 2.0% larger. In the measured cell, the relaxed fractional coordinates put every atom within 0.12 Å of its measured place."], "notes_on_the_results": {"notes": ["Relaxed Cr₃C₂: space group Pnma, 20 atoms in the primitive cell, 9.16 Å³ per atom, 6.53 g/cm³", "Neighbours: Cr1 has 4 C (2 at 2.03, 1 at 2.33 and 1 at 2.44 Å, the nearest two 87° apart) and 11 Cr at 2.65 to 2.79 Å [1 more C at 2.74 Å]. Cr2 has 5 C (2 at 2.04, 2 at 2.09 and 1 at 2.14 Å) and 10 Cr at 2.50 to 2.87 Å. Cr3 has 5 C (2 at 2.02, 1 at 2.05 and 2 at 2.10 Å) and 9 Cr at 2.50 to 2.79 Å. C1 has 7 Cr at 2.04 to 2.33 Å. C2 has 7 Cr (6 at 2.02 to 2.14 and 1 at 2.44 Å).", "Formation energy: 0.169 eV per atom, from antiferromagnetic bcc Cr (space group Im-3m) and graphite (space group P6_3/mmc).", "Magnetism: antiferromagnetic, with no net moment. Spins are parallel out to 2.59 Å, and opposed in all of the Cr1–Cr2 pairs at 2.65 Å and in all of the Cr3–Cr3 pairs at 2.66 Å. The spins form alternating (010) layers, 1.4 Å apart. The moments within atomic spheres, whose radii are about 0.4 of each atom's shortest bond and so grow with it, are Cr1 ±2.22, Cr2 ±1.19, Cr3 ±1.34, C1 ±0.17, C2 ±0.15 μB. This order is the lowest that a search in r²SCAN found from 76 collinear starts. In r²SCAN itself, the best order with opposed spins lies 50 meV per Cr below parallel spins.", "r²SCAN had relaxed the crystal to 8.91 Å³ per atom.", "Band gap (r²SCANh): none, so it is a metal."]}, "run_times": {"this_calculation": ["r²SCAN single point, 2 runs (20 atoms): 35 s (200 k-points, light settings) and 2.5 min (48 k-points, spin-polarised) on 4 vCPUs.", "r²SCAN single point, 83 runs: from 19 s (20 atoms, 180 k-points, spin-polarised, light settings) to 10 min (40 atoms, 100 k-points, spin-polarised, light settings) on 16 vCPUs, summing to 2.9 h.", "r²SCAN relaxation, 5 runs (20 atoms): from 72 s (252 k-points, 7 steps) to 18 min (200 k-points, spin-polarised, 12 steps) on 16 vCPUs, summing to 38 min.", "r²SCAN relaxation, with its SCF unconverged (20 atoms, 200 k-points, spin-polarised, 2 steps): 4.7 min on 16 vCPUs (AMD EPYC).", "r²SCANh single point, 4 runs (20 atoms, 135 k-points, spin-polarised): 9.1 to 46 min each on 32 vCPUs (Intel Xeon), summing to 1.7 h.", "r²SCANh single point (20 atoms, 135 k-points): 3.0 min on 16 vCPUs (Intel Xeon).", "r²SCANh relaxation, 2 runs (20 atoms, 135 k-points, spin-polarised): 26 min (6 steps) and 41 min (9 steps) on 32 vCPUs (Intel Xeon).", "Together these used 149 vCPU-hours."]}}